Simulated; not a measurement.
{"formula": "Hf5Co2", "space_group": "C2/c", "property": "magnetic ground state among collinear orders", "method": {"name": "r²SCAN", "program": "dft", "known_error": "On metals of V to Ni other than oxides and halides in our tests, it told rightly whether a magnet has a net moment or is an antiferromagnet in 82 of 96, made strong magnets' net moments 14% too large on average, and gave moments to 13 of 22 that have no magnetic order. Its competing phases and elements may have used any of our builds. Put on one zero, their energies agreed within 0.13 meV per atom in nine of ten, but about one magnetic run in fifty ended in another state."}, "notes": ["The values leave out spin–orbit coupling.", "r²SCAN puts the magnetic metals Cr, Fe and Co too low in energy beside many of their compounds, so one that has been made can seem unstable, most of all where that element is among its competing phases."], "structure": {"cell": {"a": 14.748, "b": 5.828, "c": 6.202, "beta": 95.34}, "sites": [["Hf", "4e", 0, 0.0619, 0.25], ["Hf", "8f", 0.0934, 0.3882, 0.9269], ["Hf", "8f", 0.2198, 0.0644, 0.3046], ["Co", "8f", 0.1111, 0.2073, 0.5639]], "relaxed_in": "r²SCAN", "starting_structure": "a calculated one from the Open Quantum Materials Database"}, "values": {"magnetic_order": "none", "kind_of_order_is_decided_in_this_method": true, "net_moment_μB_per_formula_unit": 0.0}, "ground_state": {"method": "r²SCAN", "program": "dft", "energy_above_hull_meV_per_atom": 78}, "notes_on_the_results": {"notes": ["No lower state came from starting with parallel or opposed spins."]}}